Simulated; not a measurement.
{"formula": "Na2PdIn2O6", "space_group": "C2/m", "property": "relaxed structure and formation energy", "method": {"name": "r²SCAN", "program": "dft", "known_error": "On oxides and halides in our tests, it missed measured formation enthalpies by 0.07 eV per atom and volumes by 1% on average. Its competing phases and elements may have used any of our builds. Put on one zero, their energies agreed within 0.13 meV per atom in nine of ten, but about one magnetic run in fifty ended in another state."}, "notes": ["A learned potential took the relaxation's first steps, and DFT finished it. No distortion of lower symmetry was looked for, except any that an order of spins or orbitals brings, so the crystal may be unstable against one.", "The hull is built from a list of measured and predicted phases of these elements, in the same method. Most of those were relaxed by a learned potential and then loosely by DFT, which in a few left the potential's cell as it was.", "In our tests the cohesive energies of 22 transition metals missed by 0.4 eV per atom on average, and a compound carries its elements' errors in proportion.", "A label such as O1 counts that element's sites, in the structure's order.", "The formation energy is relative to bcc Na, fcc Pd (ferromagnetic in r²SCAN, unlike the real metal; the moments lower that metal by about 10 meV per Pd atom), tetragonal In and O₂ molecules.", "Our list of phases has no other structure of this formula, so none was compared.", "The gap of an oxide of Zn, Cd, In or tetravalent Sn in r²SCAN is often half the real one."], "structure": {"cell": {"a": 5.533, "b": 9.465, "c": 5.74, "beta": 107.21}, "sites": [["Na", "4g", 0, 0.1599, 0], ["Pd", "2c", 0, 0, 0.5], ["In", "4h", 0, 0.336, 0.5], ["O", "4i", 0.2448, 0, 0.3012], ["O", "8j", 0.214, 0.1587, 0.6989]], "relaxed_in": "r²SCAN", "before_relaxation": {"source": "a calculated one from the Alexandria database", "space_group": "C2/m", "cell": {"a": 5.611, "b": 9.609, "c": 5.841, "beta": 106.78}, "sites": [["Na", "4g", 0, 0.1584, 0], ["Pd", "2c", 0, 0, 0.5], ["In", "4h", 0, 0.3359, 0.5], ["O", "4i", 0.2467, 0, 0.3018], ["O", "8j", 0.2125, 0.1588, 0.6981]]}}, "values": {"formation_energy_eV_per_atom": -1.504, "energy_above_hull_meV_per_atom": 31, "cohesive_energy_eV_per_atom": 4.06, "band_gap_eV": 2.31, "gap_is_direct": false, "least_direct_gap_eV": 2.33, "density_g_per_cm3": 5.53, "volume_Å3_per_atom": 13.05, "magnetic_order": "none", "dimensions_of_bonding": 3, "is_polar": false, "nearest_neighbours_Å": {"Pd–O": 2.01, "In–O": 2.17, "Na–O": 2.37}, "neighbours": {"Na": "6 O (2 at 2.37, 2 at 2.39 and 2 at 2.61 Å) [NaO₆ octahedron, uneven bonds, angles 77 to 103°]", "Pd": "6 O (2 at 2.01 and 4 at 2.04 Å) [PdO₆ octahedron, angles 85 to 95°]", "In": "6 O (2 at 2.17, 2 at 2.18 and 2 at 2.21 Å) [InO₆ octahedron, angles 79 to 100°]", "O1": "1 Pd at 2.01 Å, 2 In at 2.18 Å and 2 Na at 2.39 Å", "O2": "1 Pd at 2.04 Å, 2 In at 2.17 and 2.21 Å and 2 Na at 2.37 and 2.61 Å"}, "shortest_distances_of_other_pairs_Å": {"Na–Na": 3.03, "In–In": 3.1, "Pd–In": 3.17, "Na–Pd": 3.24, "Na–In": 3.32}, "lowest_mixture_of_other_formulas": [{"formula": "Na3PdIn3O8", "space_group": "R-3m", "share_of_atoms": 0.779, "formation_energy_eV_per_atom": -1.628, "structure_is_from": "Alexandria"}, {"formula": "Pd2In2O7", "space_group": "Fd-3m", "share_of_atoms": 0.143, "formation_energy_eV_per_atom": -1.183, "structure_is_from": "Alexandria"}, {"formula": "Na2PdO3", "space_group": "Fddd", "share_of_atoms": 0.078, "formation_energy_eV_per_atom": -1.252, "structure_is_by_analogy": true}], "energy_above_that_mixture_meV_per_atom": 31}, "notes_on_the_results": {"notes": ["Through its 6 O, Na shares edges with 3 Na, 2 Pd and 4 In, and corners with 2 Pd and 4 In. Through its 6 O, Pd shares edges with 4 Na and 6 In, and corners with 4 Na. Through its 6 O, In shares edges with 4 Na, 3 Pd and 3 In, and corners with 4 Na.", "No moments survive from a start with parallel spins.", "The band gap is indirect, from the zone-boundary point k = (0.5, 0.5, −0.5) to the zone-boundary point k = (0, 1, 0.5). The least direct gap lies at the zone-boundary point k = (0, 1, 0.5). Here k is in the reciprocal axes of the conventional cell."]}, "run_times": {"relaxation_and_ground_state": ["The learned potential PET-MAD, first guess at the structure, which DFT may not use (11 atoms): 9 s on 4 vCPUs (AMD EPYC).", "r²SCAN single point, 2 runs (11 atoms): 11 s (64 k-points, spin-polarised) and 24 s (256 k-points) on 4 vCPUs.", "r²SCAN relaxation (11 atoms, 64 k-points, 5 steps): 11 s on 4 vCPUs (Intel Xeon).", "r²SCAN single point with band energies (11 atoms, 64 k-points, bands at 140 k-points): 8 s on 16 vCPUs (Intel Xeon).", "r²SCAN single point with band energies (11 atoms, 64 k-points, bands at 51 k-points): 7 s on 4 vCPUs (AMD EPYC).", "Together these used 6.3 vCPU-minutes."]}}